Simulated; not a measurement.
{"formula": "Ni4Pt2Ga", "space_group": "P1", "property": "orbital make-up of the electronic states", "method": {"name": "r²SCAN, with Löwdin's projections of the states", "program": "our DFT code", "known_error": "In our tests on 61 crystals, our DFT code and VASP agreed within 0.05 eV on a centre and 1 point on a share nine times in ten, but another choice of orbitals often changes a share by 10 to 60% of itself, and typically moves a centre by 0.1 eV, or by 0.3 for an early metal's d and 0.7 for a metal's p."}, "notes": ["Our DFT code projects the states on free atoms' orbitals, made orthogonal by Löwdin's method, and our own script averages over energy, so counts and shares are approximate.", "A shell's centre is the mean energy of the middle 80% of its filled states, over all its element's atoms, and its marks are the means around their 10% and 90% points. Its count includes its share of the bonds, so a formally empty shell has one too.", "Energies are from the Fermi level, and states are counted down to −12 eV, or −17 for Ga 4s and Ga 4p. A shell may have gaps between its marks, so its centre is a mean and needn't be a level. Weight in a distant band can pull a mark far out, and the centre too.", "Densities of states are of both spins, and are converged to about 5%, except beside narrow peaks and in dips. Those at the Fermi level are averaged over about 0.1 eV, so beside a steep edge they take in its tail.", "The rest of the states lies in shells that aren't named, such as most elements' outer s, or in no orbital, as between the atoms. Most metals' empty p shells aren't projected on, so their neighbours' counts and shares take in part of that weight.", "These states are calculated without spin–orbit coupling, which would split Pt 5d.", "The remaining notes are on the crystal's structure and ground state.", "r²SCAN can give a metal moments that are too large, or that the real one lacks, and can choose the wrong order."], "structure": {"cell": {"a": 5.074, "b": 6.121, "c": 6.766, "alpha": 64.11, "beta": 68.96, "gamma": 74.19}, "sites": [["Ni", "1a", 0, 0, 0], ["Ni", "1a", 0.0478, 0.1894, 0.2816], ["Ni", "1a", 0.1292, 0.5818, 0.2825], ["Ni", "1a", 0.1937, 0.7754, 0.5571], ["Ni", "1a", 0.2795, 0.1409, 0.5775], ["Ni", "1a", 0.4138, 0.7328, 0.8555], ["Ni", "1a", 0.6292, 0.4671, 0.418], ["Ni", "1a", 0.7661, 0.0461, 0.69], ["Pt", "1a", 0.3293, 0.3336, 0.837], ["Pt", "1a", 0.4766, 0.888, 0.1312], ["Pt", "1a", 0.5743, 0.2975, 0.1591], ["Pt", "1a", 0.8601, 0.4441, 0.7043], ["Ga", "1a", 0.7153, 0.8693, 0.434], ["Ga", "1a", 0.9145, 0.6257, 0.9818]], "relaxed_in": "r²SCAN", "starting_structure": "a calculated one from the Alexandria database"}, "values": {"filled_shells": {"Ni 3d": {"electrons_per_atom": 8.8, "centre_eV": -2.0, "lower_mark_eV": -4.1, "upper_mark_eV": -0.6}, "Pt 5d": {"electrons_per_atom": 9.0, "centre_eV": -3.87, "lower_mark_eV": -6.1, "upper_mark_eV": -1.0}, "Ga 4s": {"electrons_per_atom": 1.2, "centre_eV": -7.83, "lower_mark_eV": -10.0, "upper_mark_eV": -2.8}, "Ga 4p": {"electrons_per_atom": 2.6, "centre_eV": -4.55, "lower_mark_eV": -7.4, "upper_mark_eV": -1.4}}, "states_at_the_fermi_level_per_eV_per_atom": 0.74, "mean_states_per_eV_per_atom_in_ranges_from_the_fermi_level": {"−1.5 to 0 eV": 1.62, "−0.3 to 0 eV": 0.88, "0 to 0.3 eV": 0.95, "0 to 1.5 eV": 0.54}, "shares_at_the_fermi_level_percent": {"Ni 3d": 67, "Pt 5d": 19, "Ga 4p": 4, "Ga 4s": 1, "the rest": 9}, "states_at_the_fermi_level_per_eV_per_atom_of_its_element": {"Ni 3d": 0.87, "Pt 5d": 0.5, "Ga 4s": 0.063, "Ga 4p": 0.22}}, "ground_state": {"method": "r²SCAN", "program": "our DFT code", "energy_above_hull_meV_per_atom": 85, "magnetic_order": "ferromagnetic"}, "notes_on_the_results": {"notes": ["Within 1.5 eV of the Fermi level the density of states, per eV and atom and averaged over about 0.1 eV, is highest (2.39) at −1.10 eV. Within 1.5 eV of the Fermi level it is lowest (0.31) at the upper end of that range."]}, "run_times": {"this_property": ["Our DFT code, r²SCAN single point with density of states (14 atoms, 336 k-points, 1,848-point k-mesh for the density of states, spin-polarised): 18 min on 16 vCPUs (Intel Xeon)."]}}